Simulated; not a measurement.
{"formula": "Ru4RhPt4", "space_group": "I4/mmm", "property": "plasma frequency and Fermi velocity", "method": {"name": "r²SCAN", "program": "The DFT code and BoltzTraP2 26.3.1", "known_error": "In our tests on 28 metals, its plasma frequencies missed the measured ones by 13% in the median and were mostly too high, most of all in the magnets Fe and FeSn, at 1.7 and 2.6 times the measured."}, "notes": ["BoltzTraP2 interpolated the bands from 7017 irreducible k-points. The sums over the Fermi surface are at 300 K, without spin–orbit coupling. The plasma frequency is Drude's, unscreened. All electrons are taken to have one mean free path λ, which isn't calculated. Correlations that make electrons heavier are left out."], "structure": {"cell": {"a": 8.196, "c": 3.834}, "sites": [["Ru", "8i", 0.3452, 0, 0], ["Rh", "2a", 0, 0, 0], ["Pt", "8h", 0.3321, 0.3321, 0]], "relaxed_in": "r²SCAN", "starting_structure": "a calculated one from the Alexandria database"}, "values": {"plasma_frequency_eV": 5.07, "rms_fermi_velocity_1e5_m_per_s": 3.77, "resistivity_times_mean_free_path_1e-16_ohm_m2": 7.81, "lowest_plasma_frequency_eV": 4.88, "highest_plasma_frequency_eV": 5.42, "resistivity_times_mean_free_path_along_best_axis_1e-16_ohm_m2": 6.71, "resistivity_times_mean_free_path_along_worst_axis_1e-16_ohm_m2": 8.51}, "ground_state": {"method": "r²SCAN", "program": "dft", "energy_above_hull_meV_per_atom": 11, "magnetic_order": "none"}, "notes_on_the_results": {"notes": ["The plasma frequency is 4.88 eV in the ab plane and 5.42 along c, with a root mean square of 5.07. On their own k-mesh, these sums have 0.99 states per eV and atom at the Fermi level.", "The resistivity times λ is 8.51 × 10⁻¹⁶ Ω m² in the ab plane and 6.71 along c, with a harmonic mean of 7.81."]}, "run_times": {"this_property": ["r²SCAN single point with band energies, 2 runs (9 atoms, 360 k-points): 18 s (bands at 78 k-points) and 26 s (bands at 159 k-points) on 4 vCPUs (AMD EPYC).", "r²SCAN single point with band energies, 17 runs (9 atoms, 360 k-points): from 12 s (bands at 320 k-points) to 23 s (bands at 1,002 k-points) on 16 vCPUs (AMD EPYC), summing to 5.0 min.", "BoltzTraP2, band interpolation and Boltzmann transport, 5 runs (9 atoms, 11 bands): from 5 s (78 irreducible k-points) to 48 s (2,615 irreducible k-points) on 4 vCPUs (AMD EPYC), summing to 78 s.", "BoltzTraP2, band interpolation and Boltzmann transport (9 atoms, 11 bands, 7,017 irreducible k-points): 6.5 min on 32 vCPUs (AMD EPYC).", "Together these used 4.9 vCPU-hours."]}}